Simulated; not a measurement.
{"formula": "K2Cd(SeO4)2·2H2O", "space_group": "P-1", "property": "relaxed structure and formation energy", "method": {"name": "r²SCAN", "program": "dft", "known_error": "On oxides and halides in our tests, it missed measured formation enthalpies by 0.07 eV per atom and volumes by 1% on average. Its competing phases and elements may have used any of our builds. Put on one zero, their energies agreed within 0.13 meV per atom in nine of ten, but about one magnetic run in fifty ended in another state."}, "notes": ["The hull is built from a list of measured and predicted phases of these elements, in the same method. Most of those were relaxed by a learned potential and then loosely by DFT, which in a few left the potential's cell as it was.", "The formation energy leaves out zero-point energy, which matters with so much hydrogen.", "A label such as K1 counts that element's sites, in the structure's order.", "Our list of phases has no other structure of this formula, so none was compared.", "The gap in r²SCAN is typically 20 to 30% too narrow, by our tests."], "values": {"formation_energy_eV_per_atom": -1.235, "energy_above_hull_meV_per_atom": 0, "cohesive_energy_eV_per_atom": 3.63, "band_gap_eV": 3.97, "gap_is_direct": false, "least_direct_gap_eV": 4.08, "density_g_per_cm3": 3.42, "volume_Å3_per_atom": 13.12, "magnetic_order": "none", "dimensions_of_bonding": 3, "is_polar": false, "nearest_neighbours_Å": {"H–O": 0.97, "Se–O": 1.63, "Cd–O": 2.27, "K–O": 2.73}, "neighbours": {"K1": "9 O (8 at 2.77 to 3.04 and 1 at 3.44 Å) [2 more O at 4.02 Å]", "K2": "9 O (7 at 2.73 to 2.88 and 2 at 3.29 to 3.56 Å) [1 more O at 3.69 Å]", "Cd": "6 O at 2.27 to 2.33 Å [CdO₆ octahedron, angles 84 to 98°]", "H1 and H2": "1 O at 0.97 to 0.98 Å, facing 1 O at 1.82 to 1.92 Å (O–H···O 142 to 159°)", "H3 and H4": "1 O at 0.99 Å, facing 1 O at 1.71 to 1.73 Å (O–H···O 169°)", "Se1 and Se2": "4 O at 1.63 to 1.66 Å [SeO₄ tetrahedron]", "O1": "1 Se at 1.63 Å and 3 K (1 at 2.85, 1 at 3.44 and 1 at 3.56 Å)", "O2, O7 and O8": "1 Se at 1.66 Å, 1 Cd at 2.29 to 2.33 Å (Se–O–Cd 125 to 132°) and 2 K at 2.77 to 3.04 Å", "O3 and O9": "1 Se at 1.63 to 1.65 Å and 2 K at 2.73 to 2.80 Å", "O4": "1 Se at 1.66 Å, 1 Cd at 2.30 Å (Se–O–Cd 134°) and 2 K at 2.80 and 3.29 Å", "O5 and O6": "2 H at 0.97 to 0.99 Å (103 to 108° apart), 1 Cd at 2.27 to 2.31 Å and 1 K at 2.82 to 2.83 Å", "O10": "1 Se at 1.65 Å and 1 K at 2.82 Å"}, "shortest_distances_of_other_pairs_Å": {"K–Se": 3.45, "K–Cd": 3.93}, "lowest_mixture_of_other_formulas": [{"formula": "CdSeO4·H2O", "space_group": "P2_1/c", "share_of_atoms": 0.474, "formation_energy_eV_per_atom": -1.026, "structure_is_from": "the Materials Project"}, {"formula": "K2SeO4", "space_group": "Pnma", "share_of_atoms": 0.368, "formation_energy_eV_per_atom": -1.55, "structure_is_from": "the Materials Project"}, {"formula": "H2O", "space_group": "Cmc2_1", "share_of_atoms": 0.158, "formation_energy_eV_per_atom": -1.045, "structure_is_from": "the Materials Project"}], "energy_above_that_mixture_meV_per_atom": -13}, "measured": ["Measured at an unlisted temperature: a = 6.625 Å, b = 7.542 Å, c = 11.349 Å, α = 72.17°, β = 74.55° and γ = 70.13° (Zeitschrift für Kristallographie 217, 242, 2002; COD 8103746). The relaxed volume is 0.2% smaller. In the measured cell, the relaxed fractional coordinates put every atom but H within 0.07 Å of its measured place, and every H within 0.21 Å. A measured place of H is often rough, above all where it was found with X-rays, which hardly see H and put it too near the atom that it is bonded to.", "Measured: volume 13.14 Å³/atom (diffraction)."], "structure": {"cell": {"a": 6.593, "b": 7.529, "c": 11.42, "alpha": 72.03, "beta": 74.6, "gamma": 69.99}, "sites": [["K", "2i", 0.1993, 0.2502, 0.0977], ["K", "2i", 0.2677, 0.7337, 0.4228], ["Cd", "2i", 0.2489, 0.0297, 0.7515], ["H", "2i", 0.1758, 0.4271, 0.7099], ["H", "2i", 0.3053, 0.6297, 0.8413], ["H", "2i", 0.3456, 0.6887, 0.6972], ["H", "2i", 0.3641, 0.3357, 0.7918], ["Se", "2i", 0.2614, 0.769, 0.0749], ["Se", "2i", 0.2621, 0.235, 0.4162], ["O", "2i", 0.043, 0.4009, 0.3721], ["O", "2i", 0.1244, 0.8757, 0.1916], ["O", "2i", 0.1221, 0.6501, 0.0463], ["O", "2i", 0.1867, 0.0918, 0.5523], ["O", "2i", 0.2357, 0.7191, 0.7716], ["O", "2i", 0.3082, 0.32, 0.7248], ["O", "2i", 0.316, 0.9432, 0.9512], ["O", "2i", 0.3758, 0.0962, 0.3142], ["O", "2i", 0.4402, 0.3365, 0.426], ["O", "2i", 0.4984, 0.6251, 0.1129]], "relaxed_in": "r²SCAN", "before_relaxation": {"source": "a measured one from the Crystallography Open Database", "space_group": "P-1", "cell": {"a": 6.625, "b": 7.542, "c": 11.349, "alpha": 72.17, "beta": 74.55, "gamma": 70.13}, "sites": [["K", "2i", 0.2011, 0.253, 0.099], ["K", "2i", 0.271, 0.733, 0.4212], ["Cd", "2i", 0.2485, 0.0268, 0.7509], ["H", "2i", 0.188, 0.4, 0.715], ["H", "2i", 0.3, 0.65, 0.831], ["H", "2i", 0.326, 0.689, 0.712], ["H", "2i", 0.337, 0.34, 0.785], ["Se", "2i", 0.2592, 0.7699, 0.0752], ["Se", "2i", 0.2621, 0.2337, 0.4166], ["O", "2i", 0.0482, 0.3947, 0.3685], ["O", "2i", 0.1209, 0.8798, 0.1897], ["O", "2i", 0.1215, 0.652, 0.0458], ["O", "2i", 0.1822, 0.0949, 0.5521], ["O", "2i", 0.2336, 0.7183, 0.7729], ["O", "2i", 0.3009, 0.3176, 0.7252], ["O", "2i", 0.3176, 0.9389, 0.9505], ["O", "2i", 0.38, 0.0933, 0.3161], ["O", "2i", 0.4353, 0.336, 0.4282], ["O", "2i", 0.49, 0.6274, 0.1158]]}}, "notes_on_the_results": {"notes": ["DFT reaches this structure both by itself and after a learned potential has taken the relaxation's first steps. No distortion of lower symmetry was looked for, except any that an order of spins or orbitals brings, so the crystal may be unstable against one.", "Through its 6 O, Cd shares corners with 4 Se. Through its 4 O, each Se shares corners with 2 Cd. That count leaves out K.", "The formation energy is relative to bcc K, hcp Cd, H₂ molecules, trigonal Se and O₂ molecules.", "The relaxed crystal is itself among the listed phases, one from the Materials Project, and the Materials Project or the COD lists a sample in its space group.", "No moments survive from a start with parallel spins.", "The band gap is indirect, from the zone-boundary point k = (0.5, 0.5, 0.5) to Γ. The least direct gap lies at Γ. Here k is in the reciprocal axes of the conventional cell."]}, "run_times": {"relaxation_and_ground_state": ["The learned potential PET-MAD, first guess at the structure, which DFT may not use (38 atoms): 18 s on 4 vCPUs (Intel Xeon).", "r²SCAN single point, 3 runs (38 atoms): from 13 s (18 k-points, spin-polarised) to 24 s (90 k-points) on 16 vCPUs (AMD EPYC), summing to 51 s.", "r²SCAN relaxation, 2 runs (38 atoms, 18 k-points): 17 s (6 steps) and 17 s (7 steps) on 16 vCPUs (AMD EPYC).", "r²SCAN single point with band energies, 2 runs (38 atoms, 18 k-points): 12 s (bands at 14 k-points) and 24 s (bands at 91 k-points) on 16 vCPUs (AMD EPYC).", "Together these used 33 vCPU-minutes."]}}